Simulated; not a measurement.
{"formula": "Zn4SeS3", "space_group": "P-43m", "property": "elastic stiffness", "method": {"name": "r²SCAN, from the stresses under strains of about 1% with the atoms relaxed, at 0 K", "program": "dft", "known_error": "In our tests of r²SCAN on semiconductors and insulators without moments, the bulk modulus was typically 6% from the measured one (167 crystals), and the shear modulus 4%, mostly too high (57)."}, "notes": ["The constants are the independent ones, in Voigt's notation.", "The first three moduli are a polycrystal's, as Hill's means of Reuss's and Voigt's bounds, and they give the sound speeds and the Debye temperature. The hydrostatic bulk modulus is a single crystal's, in the limit of zero pressure. The minimum conductivity is Cahill's estimate of what vibrations alone would carry in the same solid fully disordered, at high temperature, and isn't the crystal's.", "An elastically stable crystal can still have unstable vibrations.", "The remaining notes are on the crystal's structure and ground state.", "The gap in r²SCAN is typically 20 to 30% too narrow, by our tests."], "values": {"bulk_modulus_GPa": 74.7, "shear_modulus_GPa": 34.1, "young_modulus_GPa": 88.9, "poisson_ratio": 0.3, "elastically_stable": true, "elastic_constants_GPa": {"C11": 102, "C12": 60.8, "C44": 47.5}, "density_g_per_cm3": 4.46, "hydrostatic_bulk_modulus_GPa": 74.7, "bulk_modulus_bounds_GPa": [74.7, 74.7], "shear_modulus_bounds_GPa": [31.4, 36.8], "universal_anisotropy_index": 0.86, "bulk_over_shear_modulus": 2.19, "young_moduli_along_x_y_z_GPa": [57.2, 57.2, 57.2], "linear_compressibilities_along_x_y_z_per_TPa": [4.46, 4.46, 4.46], "longitudinal_sound_speed_km_per_s": 5.19, "transverse_sound_speed_km_per_s": 2.77, "mean_sound_speed_km_per_s": 3.09, "debye_temperature_K": 337, "minimum_lattice_thermal_conductivity_W_per_m_K": 0.8}, "structure": {"cell": {"a": 5.459}, "sites": [["Zn", "4e", 0.2563, 0.2563, 0.2563], ["Se", "1a", 0, 0, 0], ["S", "3c", 0, 0.5, 0.5]], "relaxed_in": "r²SCAN", "starting_structure": "an ordered model of a disordered alloy, made by putting other elements into a structure from the Materials Project or the Crystallography Open Database and relaxing it with the learned potential PET-OMat"}, "ground_state": {"method": "r²SCAN", "program": "dft", "energy_above_hull_meV_per_atom": 8, "magnetic_order": "none"}, "run_times": {"this_property": ["r²SCAN relaxation in a fixed cell for the elastic constants, 2 runs (8 atoms, 108 k-points, 4 steps): 19 to 22 s each on 4 vCPUs (AMD EPYC)."]}}